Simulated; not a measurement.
{"subject": "A step of wet etching: the B–N bond of B(NH₂)₂–NHB(NH₂)₂, attacked in water by F⁻, with 3 further water molecules", "context": "The cluster is a free molecule that stands for one site of boron nitride, with no lattice to hold it. The etchant is met in ammonium fluoride and buffered HF. Clusters and etchants are crossed systematically, so this needn't be a workable etch, and one step's rate isn't a film's etch rate.", "cluster_smiles": "NB(N)[NH:2][B:1](N)N", "etchant_smiles": "[F-:3]", "numbered_atoms": "1 is the centre, 2 leaves it, and 3 or an atom like it attacks. Protons on N, O, S and halogens are free to move, so the names are of the starting forms.", "total_charge": -1, "method": {"search": "A learned potential (OrbMol-v2), with a correction for the solvent that we fitted to DFT, searched at random for the complexes, intermediates and saddles, with protons passing directly or by way of the other molecules. It kept only paths on which the named etchant breaks the named bond, though a water may bind the centre too, and which leave the cluster's other bonds whole. So an attack by another of the molecules, on another bond or on a capping group may be faster. Most of that search ran on a quicker network that we taught to copy the potential, which then refined the lowest. All structures are closed shells, so no path by way of radicals, or of the solid's own electrons and holes, was searched.", "structures_and_vibrations": "B3LYP-D4 in PySCF, in a C-PCM continuum of water with SMD's radii (but at least 2 Å for metals), then converged the lowest candidates, followed each saddle downhill to both its ends by relaxations in short steps, and gave the vibrations, by differences of its forces. Its basis is def2-SVP on H to F, and def2-TZVP on heavier atoms without the main groups' f functions, with diffuse functions on N, chalcogens and halogens. Every structure, vibration and energy here is from DFT or beyond. ", "energies": "Final energies are single points by PySCF, in the def2-TZVPD basis with density fitting, in SMD's continuum of water at 25 °C, with SMD18's radii for Br and I and at least 2 Å for each metal. Elements past Kr have def2's scalar-relativistic core potentials, and there is no other relativity, no spin–orbit coupling and no counterpoise correction. The second continuum is C-PCM, with 1.2 times the van der Waals radii (1.32 Å for H, and at least 2.4 Å for metals) and no surface tensions. The values in a vacuum are on the same structures. There most ions with two or more negative charges don't bind their last electrons, which only the basis holds in. CCSD(T) is a composite estimate of its basis limit in a vacuum, with ωB97M-V's solvation energy added: Hartree–Fock in quadruple zeta, MP2's correlation extrapolated from triple and quadruple zeta (both by PySCF), and Psi4's DLPNO-CCSD(T) less its local MP2 in triple zeta, with its normal cut-offs, but for a tight one on pairs and looser ones on triples. The bases are jun-cc-pV(n+d)Z for H, B to F and Al to Cl, cc-pwCVnZ for the d block, and aug-cc-pwCVnZ less its highest diffuse shell for the heavier p block, with core potentials from Cu on. The d block's outer cores and the heavier p block's d shells are correlated, and other cores are frozen. On 14 small reactions of ours, the local approximation was 0.014 eV (0.6% of their mean size) from canonical CCSD(T) on average, and at most 0.04 eV (3%), and bound every complex a little too weakly.", "charges_and_bond_orders": "Charges, Wiberg's bond orders (both in intrinsic atomic orbitals) and frontier levels are ωB97M-V's in SMD. Atoms are numbered by their lines in that point's own structure, and angles are in degrees.", "free_energies": "A free energy adds to each method's energy the zero-point and thermal terms of a rigid rotor and harmonic oscillator, with Grimme's free-rotor entropy for soft modes, at 1 mol/L. Each state is the lowest arrangement that was found for it, with no symmetry number or entropy of conformers, so values are for one bond. Changes of conformer and of hydrogen bonds, the moves of protons away from an intermediate's centre or within the reactants' and products' complexes, and a metal's uptake of water are all taken to be fast.", "barriers_and_rates": "The barrier is the largest rise in free energy along the path, from the separate reactants, their complex, or any intermediate that is reached before that rise's top. B3LYP-D4, with estimated thermal terms, judges which minima off the path are so reached. But where such a minimum seemed deep enough to raise the barrier, and its way in lay within about 30 kJ/mol of that top, ωB97M-V at 25 °C settles it for all methods. Every method's barrier is along the path that is lowest by ωB97M-V, which needn't be its own lowest. Rates are Eyring's, with no tunnelling or recrossing. The continuum is that of pure water at 25 °C at every temperature, which is a rough stand-in for a hot or concentrated bath, and its own entropy is counted in the energy. Bringing molecules together costs a gas's entropy here, so a barrier from the separate reactants probably grows too fast with temperature, by roughly 15 kJ/mol in 100 K, and these rates give no reliable activation energy."}, "known_errors": "These calculations missed their check against measurements, in every method. On 31 measured rates of molecules in water, ωB97M-V's barriers are 13 kJ/mol (17%) off on average, which is over a hundredfold in rate. It orders 49 of 53 clearly different pairs of molecules' rates rightly, but its differences are about as far off as the measured ones are large. Against 19 etch rates of Si, Ge and their compounds, each taken as one site's barrier, it's 27 kJ/mol (30%) off, and orders only 16 of 21 clear pairs rightly, so it doesn't predict selectivities. Its 22 activation energies are 30 kJ/mol (51%) too low on average. No molecule tested an oxidation, fluoride's attack on Si, or any bond of Si or Ge but Si–O, and nothing tested HfO₂, ZrO₂, a low-k film or any III–V compound but AlN. In our own tests, three new searches in place of the one, with an earlier and less thorough way of following them up, moved 102 barriers by 4 kJ/mol (6%) on average, 13 of them by over 10, and by at most 26. Converging and vibrating the structures again in a triple-zeta basis on every atom moved 21 smaller cases' barriers by 1.2 kJ/mol (1.4%) on average, and by at most 4. The forces leave out the grid's response. Adding it, on a finer grid, moved 34 structures' free energies by 0.3 kJ/mol on average (0.4% of a typical barrier), and by at most 3.", "separate_reactants": {"about": "The zero of every level is the cluster alone at 1 mol/L, and the etchant together with its waters at 1 mol/L, each in the continuum.", "cluster": {"centre": "B5", "centre's_charge": 0.74, "centre's_neighbours": [{"atoms": "B5–N4", "group": "NH(B), which leaves", "length_ang": 1.448, "bond_order": 0.99, "charge": -0.86, "hydrogen_bonds_accepted": 0}, {"atoms": "B5–N6", "group": "NH₂", "length_ang": 1.434, "bond_order": 1.1, "charge": -0.85, "hydrogen_bonds_accepted": 0, "angle_from_the_leaving_atom": 119}, {"atoms": "B5–N7", "group": "NH₂", "length_ang": 1.436, "bond_order": 1.08, "charge": -0.86, "hydrogen_bonds_accepted": 0, "angle_from_the_leaving_atom": 122}], "highest_filled_eV": -8.926, "lowest_empty_eV": 0.605}, "etchant_with_its_waters": {"molecules": "F⁻ + 3 H₂O", "highest_filled_eV": -11.043, "imaginary_modes_counted_as_real_per_cm": ["44i"]}}, "mechanism": "associative: the centre takes a new group, and the bond breaks afterwards", "lowest_path_found": [{"point": "the reactants' complex", "molecules": "B₂H₉N₅ + F⁻ + 3 H₂O", "free_energy_at_25_C_kJ_per_mol": {"ωB97M-V": 34.0, "PBE0-D3(BJ)": 29.9, "r²SCAN-D4": 26.9, "LC-ωPBE-D3(BJ)": 37.3, "CCSD(T)": 37.6, "ωB97M-V in C-PCM": 39.8}, "energy_without_thermal_terms_by_ωB97M-V_kJ_per_mol": -44.0, "centre": "B5", "centre's_charge": 0.74, "centre's_neighbours": [{"atoms": "B5–N4", "group": "NH(B), which leaves", "length_ang": 1.445, "bond_order": 1.01, "charge": -0.84, "hydrogen_bonds_accepted": 1}, {"atoms": "B5–N6", "group": "NH₂", "length_ang": 1.443, "bond_order": 1.07, "charge": -0.83, "hydrogen_bonds_accepted": 1, "angle_from_the_leaving_atom": 119}, {"atoms": "B5–N7", "group": "NH₂", "length_ang": 1.442, "bond_order": 1.05, "charge": -0.83, "hydrogen_bonds_accepted": 1, "angle_from_the_leaving_atom": 122}]}, {"point": "saddle 1", "what": "Between the two ends of its descents, B5–F8 forms.", "unstable_mode_per_cm": "228i", "that_mode_mostly_changes": ["B5–F8"], "free_energy_at_25_C_kJ_per_mol": {"ωB97M-V": 100.2, "PBE0-D3(BJ)": 100.5, "r²SCAN-D4": 93.2, "LC-ωPBE-D3(BJ)": 105.8, "CCSD(T)": 106.8, "ωB97M-V in C-PCM": 104.8}, "energy_without_thermal_terms_by_ωB97M-V_kJ_per_mol": 20.3, "centre": "B5", "centre's_charge": 0.76, "centre's_neighbours": [{"atoms": "B5–N4", "group": "NH(B), which leaves", "length_ang": 1.465, "bond_order": 0.95, "charge": -0.84, "hydrogen_bonds_accepted": 0}, {"atoms": "B5–N6", "group": "NH₂", "length_ang": 1.481, "bond_order": 0.96, "charge": -0.83, "hydrogen_bonds_accepted": 1, "angle_from_the_leaving_atom": 116}, {"atoms": "B5–N7", "group": "NH₂", "length_ang": 1.488, "bond_order": 0.92, "charge": -0.83, "hydrogen_bonds_accepted": 1, "angle_from_the_leaving_atom": 119}, {"atoms": "B5–F8", "group": "F", "length_ang": 1.985, "bond_order": 0.28, "charge": -0.7, "hydrogen_bonds_accepted": 1, "angle_from_the_leaving_atom": 101}]}, {"point": "intermediate 1", "what": "an adduct", "molecules": "B₂H₉N₅F⁻ + 3 H₂O", "free_energy_at_25_C_kJ_per_mol": {"ωB97M-V": 82.5, "PBE0-D3(BJ)": 78.3, "r²SCAN-D4": 73.0, "LC-ωPBE-D3(BJ)": 86.4, "CCSD(T)": 83.7, "ωB97M-V in C-PCM": 79.0}, "energy_without_thermal_terms_by_ωB97M-V_kJ_per_mol": 3.3, "centre": "B5", "centre's_charge": 0.8, "centre's_neighbours": [{"atoms": "B5–N4", "group": "NH(B), which leaves", "length_ang": 1.521, "bond_order": 0.81, "charge": -0.87, "hydrogen_bonds_accepted": 0}, {"atoms": "B5–N6", "group": "NH₂", "length_ang": 1.552, "bond_order": 0.78, "charge": -0.84, "hydrogen_bonds_accepted": 1, "angle_from_the_leaving_atom": 113}, {"atoms": "B5–N7", "group": "NH₂", "length_ang": 1.531, "bond_order": 0.85, "charge": -0.85, "hydrogen_bonds_accepted": 1, "angle_from_the_leaving_atom": 111}, {"atoms": "B5–F8", "group": "F", "length_ang": 1.51, "bond_order": 0.62, "charge": -0.57, "hydrogen_bonds_accepted": 0, "angle_from_the_leaving_atom": 108}]}, {"point": "saddle 2", "what": "Between the two ends of its descents, H16 moves from O10 to N4.", "unstable_mode_per_cm": "1043i", "that_mode_mostly_changes": ["O10–H16", "N4–H16"], "free_energy_at_25_C_kJ_per_mol": {"ωB97M-V": 104.1, "PBE0-D3(BJ)": 95.6, "r²SCAN-D4": 87.6, "LC-ωPBE-D3(BJ)": 102.2, "CCSD(T)": 107.3, "ωB97M-V in C-PCM": 109.6}, "energy_without_thermal_terms_by_ωB97M-V_kJ_per_mol": 39.2, "centre": "B5", "centre's_charge": 0.82, "centre's_neighbours": [{"atoms": "B5–N4", "group": "NH₂(B), which leaves", "length_ang": 1.585, "bond_order": 0.7, "charge": -0.8, "hydrogen_bonds_accepted": 0}, {"atoms": "B5–N6", "group": "NH₂", "length_ang": 1.531, "bond_order": 0.83, "charge": -0.85, "hydrogen_bonds_accepted": 1, "angle_from_the_leaving_atom": 112}, {"atoms": "B5–N7", "group": "NH₂", "length_ang": 1.519, "bond_order": 0.86, "charge": -0.86, "hydrogen_bonds_accepted": 1, "angle_from_the_leaving_atom": 111}, {"atoms": "B5–F8", "group": "F", "length_ang": 1.482, "bond_order": 0.66, "charge": -0.55, "hydrogen_bonds_accepted": 0, "angle_from_the_leaving_atom": 105}], "other_changing_bonds": [{"atoms": "N4–H16", "length_ang": 1.261, "bond_order": 0.44}, {"atoms": "O10–H16", "length_ang": 1.264, "bond_order": 0.4}]}, {"point": "intermediate 2", "what": "an adduct", "molecules": "B₂H₁₀N₅F + OH⁻ + 2 H₂O", "free_energy_at_25_C_kJ_per_mol": {"ωB97M-V": 101.6, "PBE0-D3(BJ)": 97.9, "r²SCAN-D4": 91.7, "LC-ωPBE-D3(BJ)": 103.8, "CCSD(T)": 105.2, "ωB97M-V in C-PCM": 106.9}, "energy_without_thermal_terms_by_ωB97M-V_kJ_per_mol": 18.3, "centre": "B5", "centre's_charge": 0.83, "centre's_neighbours": [{"atoms": "B5–N4", "group": "NH₂(B), which leaves", "length_ang": 1.62, "bond_order": 0.63, "charge": -0.72, "hydrogen_bonds_accepted": 0}, {"atoms": "B5–N6", "group": "NH₂", "length_ang": 1.513, "bond_order": 0.88, "charge": -0.86, "hydrogen_bonds_accepted": 1, "angle_from_the_leaving_atom": 111}, {"atoms": "B5–N7", "group": "NH₂", "length_ang": 1.514, "bond_order": 0.89, "charge": -0.86, "hydrogen_bonds_accepted": 1, "angle_from_the_leaving_atom": 108}, {"atoms": "B5–F8", "group": "F", "length_ang": 1.476, "bond_order": 0.66, "charge": -0.54, "hydrogen_bonds_accepted": 0, "angle_from_the_leaving_atom": 103}]}, {"point": "saddle 3", "what": "Between the two ends of its descents, B5–N4 breaks.", "unstable_mode_per_cm": "236i", "that_mode_mostly_changes": ["N4–B5"], "free_energy_at_25_C_kJ_per_mol": {"ωB97M-V": 120.1, "PBE0-D3(BJ)": 118.4, "r²SCAN-D4": 110.0, "LC-ωPBE-D3(BJ)": 127.2, "CCSD(T)": 125.5, "ωB97M-V in C-PCM": 129.2}, "energy_without_thermal_terms_by_ωB97M-V_kJ_per_mol": 52.3, "centre": "B5", "centre's_charge": 0.88, "centre's_neighbours": [{"atoms": "B5–N4", "group": "NH₂(B), which leaves", "length_ang": 2.185, "bond_order": 0.23, "charge": -0.79, "hydrogen_bonds_accepted": 0}, {"atoms": "B5–N6", "group": "NH₂", "length_ang": 1.453, "bond_order": 0.99, "charge": -0.86, "hydrogen_bonds_accepted": 1, "angle_from_the_leaving_atom": 103}, {"atoms": "B5–N7", "group": "NH₂", "length_ang": 1.454, "bond_order": 0.99, "charge": -0.86, "hydrogen_bonds_accepted": 1, "angle_from_the_leaving_atom": 102}, {"atoms": "B5–F8", "group": "F", "length_ang": 1.39, "bond_order": 0.78, "charge": -0.47, "hydrogen_bonds_accepted": 0, "angle_from_the_leaving_atom": 94}]}, {"point": "the products' complex", "molecules": "BH₆N₂OF + BH₆N₃ + OH⁻ + H₂O", "free_energy_at_25_C_kJ_per_mol": {"ωB97M-V": 51.3, "PBE0-D3(BJ)": 47.9, "r²SCAN-D4": 40.7, "LC-ωPBE-D3(BJ)": 52.7, "CCSD(T)": 55.4, "ωB97M-V in C-PCM": 61.0}, "energy_without_thermal_terms_by_ωB97M-V_kJ_per_mol": -28.4, "centre": "B5", "centre's_charge": 0.88, "centre's_neighbours": [{"atoms": "B5–N4", "group": "NH₂(B), which leaves", "length_ang": 3.702, "bond_order": 0, "charge": -0.85, "hydrogen_bonds_accepted": 1}, {"atoms": "B5–N6", "group": "NH₂", "length_ang": 1.512, "bond_order": 0.87, "charge": -0.88, "hydrogen_bonds_accepted": 1}, {"atoms": "B5–N7", "group": "NH₃", "length_ang": 1.599, "bond_order": 0.64, "charge": -0.7, "hydrogen_bonds_accepted": 0}, {"atoms": "B5–F8", "group": "F", "length_ang": 1.474, "bond_order": 0.66, "charge": -0.56, "hydrogen_bonds_accepted": 0}, {"atoms": "B5–O11", "group": "OH", "length_ang": 1.439, "bond_order": 0.87, "charge": -0.82, "hydrogen_bonds_accepted": 0}]}], "barrier": {"at_25_C_kJ_per_mol": {"ωB97M-V": 120.1, "PBE0-D3(BJ)": 118.4, "r²SCAN-D4": 110.0, "LC-ωPBE-D3(BJ)": 127.2, "CCSD(T)": 125.5, "ωB97M-V in C-PCM": 129.2}, "range_over_the_methods_kJ_per_mol": 19.2, "that_range_as_percent_of_ωB97M-V's_barrier": 16, "by_ωB97M-V_it_runs": "from the separate reactants to saddle 3", "its_parts_by_ωB97M-V_kJ_per_mol": {"energy_in_a_vacuum": 169.5, "the_continuum": -117.1, "zero_point_energy": 8.8, "thermal_enthalpy": -4.9, "minus_T_times_entropy": 63.9}, "the_same_rise_by_the_structures'_B3LYP-D4_kJ_per_mol": 126.0}, "rates": [{"celsius": 25, "barrier_by_ωB97M-V_kJ_per_mol": 120.1, "log10_of_the_rate_per_second_with_1_mol_per_L_of_etchant": {"ωB97M-V": -8.2, "PBE0-D3(BJ)": -7.9, "r²SCAN-D4": -6.5, "LC-ωPBE-D3(BJ)": -9.5, "CCSD(T)": -9.2, "ωB97M-V in C-PCM": -9.8}, "log10_of_the_dilute_rate_constant_from_the_separate_reactants_by_ωB97M-V_L_per_mol_s": -8.2}, {"celsius": 80, "barrier_by_ωB97M-V_kJ_per_mol": 131.8, "log10_of_the_rate_per_second_with_1_mol_per_L_of_etchant": {"ωB97M-V": -6.6, "PBE0-D3(BJ)": -6.4, "r²SCAN-D4": -5.1, "LC-ωPBE-D3(BJ)": -7.7, "CCSD(T)": -7.4, "ωB97M-V in C-PCM": -8.0}}], "net_reaction": {"about": "That bond's reaction with the neutral reagent, between separate molecules in the continuum with no explicit water, each at 1 mol/L but for water, which is pure. Against eight measured equilibria, ωB97M-V's net reactions are 28 kJ/mol (109%) too favourable for the four in which HF replaces a borate's OH, and 6 (47%) off on average for the rest. Against the NBS tables (Wagman et al., J. Phys. Chem. Ref. Data 11, Suppl. 2, 1982), ωB97M-V in SMD hydrates a lone HF 14 kJ/mol (43%) too weakly, and a water 4 kJ/mol (16%) too strongly, which by itself makes the side with HF too high.", "smiles": "F + NB(N)NB(N)N >> NB(N)F + NB(N)N", "free_energy_at_25_C_kJ_per_mol": {"ωB97M-V": -70.4, "PBE0-D3(BJ)": -67.3, "r²SCAN-D4": -73.5, "LC-ωPBE-D3(BJ)": -69.7, "CCSD(T)": -65.5, "ωB97M-V in C-PCM": -73.0}, "energy_without_thermal_terms_by_ωB97M-V_kJ_per_mol": -53.1}, "starts_in_the_search": 8658, "series": ["B–NHB(NH₂)₂, with NH₂ or OH on the centre, in which what changes is the number of OH groups on the centre", "B(NH₂)₂–NHB(NH₂)₂ with each etchant"], "structures_ang": {"the separate cluster": ["N 0.406 -1.897 -0.592", "B -0.606 -0.896 -0.780", "N -1.677 -1.149 -1.700", "N -0.574 0.367 -0.072", "B 0.423 1.013 0.757", "N 0.056 2.185 1.498", "N 1.764 0.510 0.863", "H 0.322 -2.810 -1.028", "H 1.022 -1.903 0.212", "H -2.373 -0.453 -1.943", "H -1.787 -2.027 -2.196", "H -1.427 0.912 -0.179", "H -0.893 2.539 1.538", "H 0.712 2.712 2.063", "H 2.472 1.025 1.376", "H 2.160 -0.128 0.183"], "the reactants' complex": ["N 2.023 -1.092 -1.023", "B 2.139 0.139 -0.301", "N 3.416 0.576 0.167", "N 0.969 0.963 -0.021", "B -0.298 1.091 -0.703", "N -1.290 2.001 -0.184", "N -0.634 0.275 -1.842", "F -2.013 -1.943 1.748", "O 0.210 -0.757 2.413", "O -3.198 0.370 1.377", "O -1.486 -2.337 -0.789", "H 2.827 -1.698 -1.148", "H 1.142 -1.583 -1.122", "H 3.567 1.482 0.597", "H 4.263 0.028 0.063", "H 1.156 1.728 0.626", "H -1.021 2.694 0.509", "H -2.017 2.354 -0.802", "H -1.441 0.536 -2.404", "H 0.111 -0.109 -2.416", "H 0.421 -0.219 1.626", "H -0.634 -1.228 2.170", "H -2.533 0.890 0.874", "H -2.765 -0.512 1.525", "H -1.685 -2.200 0.176", "H -1.228 -1.447 -1.119"], "saddle 1": ["N -1.501 -2.684 0.426", "B -0.591 -1.639 0.065", "N 0.703 -2.013 -0.483", "N -0.989 -0.266 0.195", "B -0.423 0.999 -0.282", "N -0.979 2.227 0.333", "N 1.025 1.069 -0.615", "F -1.185 1.101 -2.112", "O 0.372 2.246 2.801", "O 2.367 0.507 1.712", "O -0.156 -1.039 -3.150", "H -1.261 -3.668 0.384", "H -2.460 -2.510 0.709", "H 1.499 -1.399 -0.343", "H 0.986 -2.987 -0.405", "H -1.929 -0.157 0.569", "H -0.760 3.087 -0.169", "H -1.987 2.202 0.488", "H 1.312 0.423 -1.349", "H 1.311 2.000 -0.918", "H 1.108 1.639 2.574", "H -0.150 2.284 1.950", "H 2.163 -0.417 1.919", "H 1.899 0.682 0.832", "H -0.570 -0.204 -2.782", "H 0.195 -1.483 -2.348"], "intermediate 1": ["N -2.360 -0.172 -1.519", "B -1.451 0.764 -0.855", "N -2.023 1.797 -0.036", "N -0.042 0.586 -0.955", "B 1.037 1.139 -0.036", "N 0.877 0.652 1.429", "N 2.428 0.754 -0.548", "F 0.892 2.642 -0.015", "O 2.506 -1.991 -0.533", "O 0.428 -1.940 1.397", "O -2.197 -2.236 0.494", "H -3.320 0.122 -1.687", "H -2.003 -0.687 -2.321", "H -3.013 2.014 -0.042", "H -1.443 2.529 0.358", "H 0.250 -0.229 -1.487", "H 0.631 -0.909 1.460", "H 1.650 0.959 2.024", "H 0.033 1.052 1.845", "H 3.173 1.130 0.042", "H 1.808 -2.159 0.135", "H 2.525 -0.980 -0.572", "H 0.596 -2.295 2.281", "H 2.593 1.125 -1.486", "H -1.274 -2.130 0.823", "H -2.299 -1.536 -0.198"], "saddle 2": ["N 1.121 -1.708 2.525", "B 0.903 -1.371 1.160", "N 0.914 -2.364 0.143", "N 0.694 0.051 0.775", "B -0.735 0.540 0.298", "N -0.732 2.002 -0.158", "N -1.281 -0.345 -0.808", "F -1.584 0.494 1.512", "O 0.647 -0.308 -2.793", "O 2.395 0.708 -0.970", "O -3.289 2.721 -0.693", "H 1.305 -2.653 2.845", "H 1.080 -1.024 3.272", "H 1.069 -3.348 0.332", "H 0.831 -2.139 -0.842", "H 1.548 0.363 -0.098", "H -0.158 2.137 -0.992", "H -0.346 2.623 0.556", "H -0.113 -0.348 -2.138", "H 0.934 0.647 1.572", "H -2.194 -0.014 -1.124", "H 3.166 0.141 -0.819", "H -1.402 -1.316 -0.521", "H 1.378 0.051 -2.224", "H -2.326 2.453 -0.487", "H -3.825 2.005 -0.323"], "intermediate 2": ["N 2.664 1.196 1.119", "B 1.697 0.801 0.168", "N 1.763 1.136 -1.201", "N 0.529 -0.044 0.632", "B -0.887 0.717 0.829", "N -1.413 1.216 -0.500", "N -1.849 -0.239 1.503", "F -0.530 1.843 1.715", "O -0.718 -0.403 -2.668", "O 0.336 -2.256 -1.111", "O -1.768 -2.814 0.390", "H 3.465 1.773 0.886", "H 2.586 0.982 2.108", "H 2.517 1.688 -1.595", "H 1.093 0.791 -1.883", "H 0.758 -0.468 1.536", "H -0.950 2.077 -0.796", "H -1.043 0.175 -1.920", "H -2.800 0.135 1.528", "H -1.589 -0.418 2.475", "H -0.258 -1.148 -2.176", "H -2.411 1.428 -0.452", "H 1.201 -2.684 -1.176", "H 0.410 -0.861 -0.029", "H -1.859 -1.905 0.793", "H -0.943 -2.717 -0.173"], "saddle 3": ["N -0.439 3.379 0.584", "B 0.519 2.507 1.178", "N 1.911 2.804 1.156", "N 0.059 1.250 1.781", "B -0.148 -0.366 0.325", "N -1.085 0.177 -0.644", "N -0.534 -1.489 1.162", "F 1.189 -0.341 -0.055", "O -1.055 -1.431 -3.063", "O 0.785 -3.271 -2.713", "O -0.186 -3.950 -0.373", "H -0.188 4.237 0.106", "H -1.433 3.181 0.577", "H 2.299 3.616 0.688", "H 2.612 2.184 1.547", "H -0.888 1.268 2.158", "H -0.823 1.076 -1.045", "H -1.069 -0.910 -2.226", "H -1.492 -1.489 1.507", "H 0.102 -1.714 1.925", "H -0.320 -2.119 -2.928", "H -2.058 0.220 -0.343", "H 1.668 -2.883 -2.633", "H 0.682 0.845 2.478", "H -0.325 -3.106 0.115", "H 0.218 -3.676 -1.264"], "the products' complex": ["N -2.645 0.078 0.382", "B -2.028 1.369 0.223", "N -2.012 2.012 -1.049", "N -1.323 1.955 1.344", "B 1.072 -0.851 1.035", "N 2.406 -1.547 0.888", "N 0.104 -1.314 -0.150", "F 0.341 -1.268 2.245", "O 3.244 -0.962 -1.737", "O 0.828 -0.333 -2.610", "O 1.244 0.578 1.034", "H -3.273 -0.285 -0.329", "H -2.866 -0.278 1.308", "H -1.497 2.868 -1.226", "H -2.388 1.582 -1.887", "H -1.579 1.672 2.287", "H 3.078 -1.218 1.583", "H 2.340 -2.560 1.002", "H -0.860 -0.984 0.022", "H 0.060 -2.334 -0.230", "H 2.349 -0.681 -2.115", "H 3.021 -1.185 -0.791", "H 0.392 1.050 1.161", "H 0.670 0.622 -2.601", "H -1.077 2.941 1.311", "H 0.399 -0.926 -1.100"]}, "run_times": ["search by a learned potential (OrbMol-v2) plus a model of solvation (26 atoms): 993 s on 32 vCPUs (AMD EPYC).", "convergence of saddles, with the descents to their ends, by B3LYP-D4 in C-PCM water, in PySCF, 3 runs (26 atoms): 589 to 709 s each on 8 vCPUs (AMD EPYC).", "relaxation of the lowest candidates by B3LYP-D4 in C-PCM water, in PySCF, 4 runs (26 atoms): 260 to 441 s each on 8 vCPUs (AMD EPYC, Intel Xeon).", "vibrations by B3LYP-D4 in C-PCM water, in PySCF, 7 runs (26 atoms): 573 to 792 s each on 16 vCPUs (AMD EPYC, Intel Xeon).", "search by a learned potential (OrbMol-v2) plus a model of solvation, 2 runs (10 to 16 atoms): 170 to 234 s each on 16 vCPUs (AMD EPYC, Intel Xeon).", "relaxation of the lowest candidates by B3LYP-D4 in C-PCM water, in PySCF, 5 runs (2 to 16 atoms): 12 to 149 s each on 4 vCPUs (AMD EPYC, Intel Xeon).", "vibrations by B3LYP-D4 in C-PCM water, in PySCF, 5 runs (2 to 16 atoms): 7 to 451 s each on 4 vCPUs (AMD EPYC, Intel Xeon).", "search by a learned potential (OrbMol-v2) plus a model of solvation, 3 runs (2 to 10 atoms): 11 to 273 s each on 4 vCPUs (AMD EPYC).", "def2-TZVPD single points in PySCF, in four functionals in SMD water, and in ωB97M-V also in C-PCM and a vacuum, 12 runs (2 to 26 atoms): 11 to 911 s each on 4 vCPUs (AMD EPYC, Intel Xeon)."]}